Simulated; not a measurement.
{"formula": "Zn5Se4S", "space_group": "R3m", "property": "point defect", "of": {"defect": "F on S's site"}, "method": {"name": "HSE06 supercell at one k-point, with the atoms held where r²SCAN left them after a search in PBEsol, and corrected for its size", "program": "VASP 6.6.1, with our DFT code for the band gap and the permittivities, and pydefect 0.10.1 for the correction", "known_error": "Twenty donors' levels were 0.13 eV from measured ones on average, but the eight deeper than 0.1 eV were 0.3 off and the worst 1.2."}, "notes": ["Charges from +1 to −1 were calculated, in a supercell of 70 atoms whose images lie 10.5 Å apart. There, at one mean-value k-point, away from Γ, VASP relaxed nine defect structures with PBEsol, and then, with r²SCAN, the best at each charge that the defect held. A relaxation stops, often at its first step in the second functional, once it is predicted to gain under 4 meV more in the first or 8 meV in the second, and that gain is counted. One that runs out of steps may have up to 50 meV left. The size correction (after Kumagai and Oba) uses a static permittivity of 9.3 to 9.4 by axis.", "Only the nearest neighbours are listed, so longer bonds may be left out.", "The remaining notes are on the crystal's structure and ground state.", "The gap in r²SCAN is typically 20 to 30% too narrow, by our tests."], "caution": "Some of these results are doubtful; see the notes after them.", "values": {"host_band_gap_eV": 2.45, "stable_charges": [1, -1], "transition_levels": [{"charges": "+1/-1", "above_valence_band_eV": 2.08, "below_conduction_band_eV": 0.38}]}, "structure": {"cell": {"a": 3.967, "c": 48.6}, "sites": [["Zn", "3a", 0, 0, 0], ["Zn", "3a", 0, 0, 0.1978], ["Zn", "3a", 0, 0, 0.3956], ["Zn", "3a", 0, 0, 0.5988], ["Zn", "3a", 0, 0, 0.7968], ["Se", "3a", 0, 0, 0.1474], ["Se", "3a", 0, 0, 0.5484], ["Se", "3a", 0, 0, 0.7464], ["Se", "3a", 0, 0, 0.9495], ["S", "3a", 0, 0, 0.3476]], "relaxed_in": "r²SCAN", "starting_structure": "a calculated one from the Materials Project"}, "ground_state": {"method": "r²SCAN", "program": "our DFT code", "energy_above_hull_meV_per_atom": 8, "magnetic_order": "none"}, "repeats": [{"of": "the study of a defect in HSE06", "report": ["Our DFT code repeated one HSE06 run for each charge that counts, on the structure that was picked from VASP's runs, with its own PAW files. Counting from the valence-band top, it has (+1/−1) at 2.07 eV (2.08 eV). VASP's values are in brackets. The gap, the step from the supercell's k-point to the true valence-band top and the permittivity weren't repeated. Our DFT code's orbitals weren't examined, so VASP's runs decide which states count."], "run_times": {"this_calculation": ["Our DFT code, HSE06 single point, 4 runs (70 atoms, 1 k-point): from 1.8 min (charged cell) to 3.9 min (spin-polarised) on 16 vCPUs (AMD EPYC), summing to 9.6 min.", "pydefect, finite-size charge corrections, 2 runs: 2 to 3 s each on 4 vCPUs (AMD EPYC).", "Our DFT code, r²SCAN single point with band energies (10 atoms, 100 k-points, bands at 26 k-points): 17 s on 4 vCPUs (AMD EPYC).", "Together these used 2.6 vCPU-hours."]}}], "notes_on_the_results": {"notes": ["VASP then ran HSE06 on four of the defect's structures and on the perfect cell, with the atoms held. Those are the states that were stable in r²SCAN or might become so, and the hybrid hasn't tested any other charge. The valence-band top is the perfect cell's highest level, moved by r²SCAN's step from its k-point to the true top, and the gap of 2.5 eV is HSE06's by our DFT code.", "As the Fermi level rises through the gap, the defect's charge goes from +1 to −1. (+1/−1) lies 2.08 eV above the valence-band top and 0.38 eV below the conduction-band bottom. It takes more than one electron at once (negative U), and there the charge 0 lies 0.35 eV higher by a hydrogen-like estimate.", "Counting from the valence-band top, the study from r²SCAN's energies, in the same gap, has (+1/−1) at 1.93 eV.", "At a charge of +1, it has 2 Zn at 2.01 Å, where S had 4 Zn at 2.33 to 2.39 Å (of which 2 Zn are now 3.45 Å away), and lies 0.7 Å off the site. At a charge of −1, it has 3 Zn at 2.04 to 2.51 Å, where S had 4 Zn at 2.33 to 2.39 Å (of which 1 Zn is now 3.20 Å away), and lies 1.1 Å off the site, and one Zn atom has moved 0.9 Å towards the defect's site.", "HSE06 often makes so wide a gap too narrow, by a few tenths of an eV or, in the widest, by over 2 eV, so levels may lie further from one edge or both than is given, and one just inside the true gap may be missed."]}, "run_times": {"this_property": ["Our DFT code, r²SCAN single point (10 atoms, 49 k-points): 9 s on 4 vCPUs (AMD EPYC).", "Our DFT code, HSE06 single point (10 atoms, 49 k-points): 25 s on 16 vCPUs (AMD EPYC).", "Our DFT code, r²SCAN single point with band energies (10 atoms, 100 k-points, bands at 4 k-points): 13 s on 4 vCPUs (AMD EPYC).", "Our DFT code, r²SCAN DFPT Γ-point phonons, permittivity and Born charges with their ground state (10 atoms, 100 k-points, further k-points of its own for the field's response): 76 s on 16 vCPUs (AMD EPYC).", "pydefect, finite-size charge corrections, 14 runs: 2 to 3 s each on 4 vCPUs (AMD EPYC), summing to 33 s.", "Its runs, timed or not, include those on the perfect crystal, and the semilocal search for the defect's structures."]}}